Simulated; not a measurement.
{"formula": "BaLaZn2Ge2", "space_group": "P-3m1", "property": "relaxed structure and formation energy", "method": {"name": "r²SCAN", "program": "dft", "known_error": "On alloys and other crystals with few anions or none in our tests, it missed measured formation enthalpies by 0.05 eV per atom and volumes by 1.5% on average. Its competing phases and elements may have used any of our builds. Put on one zero, their energies agreed within 0.13 meV per atom in nine of ten, but about one magnetic run in fifty ended in another state."}, "notes": ["A learned potential took the relaxation's first steps, and DFT finished it. No distortion of lower symmetry was looked for, except any that an order of spins or orbitals brings, so the crystal may be unstable against one.", "The hull is built from a list of measured and predicted phases of these elements, in the same method. Most of those were relaxed by a learned potential and then loosely by DFT, which in a few left the potential's cell as it was.", "The states at the Fermi level are averaged over about 0.1 eV.", "Our list of phases has no other structure of this formula, so none was compared."], "values": {"formation_energy_eV_per_atom": -0.694, "energy_above_hull_meV_per_atom": 5, "cohesive_energy_eV_per_atom": 3.47, "band_gap_eV": 0.0, "states_at_fermi_level_per_eV_per_atom": 0.53, "unenhanced_sommerfeld_coefficient_mJ_per_K2_per_mol_of_atoms": 1.25, "density_g_per_cm3": 6.04, "volume_Å3_per_atom": 25.3, "magnetic_order": "none", "dimensions_of_bonding": 3, "is_polar": false, "nearest_neighbours_Å": {"Zn–Ge": 2.5, "La–Zn": 3.25, "Ba–Ge": 3.55}, "neighbours": {"Ba": "6 Ge at 3.55 Å, 6 Zn at 3.60 Å and 6 Ba at 4.33 Å", "La": "6 Zn at 3.25 Å and 6 Ge at 3.30 Å", "Zn": "3 Ge at 2.50 Å, 3 La at 3.25 Å and 3 Ba at 3.60 Å", "Ge": "3 Zn at 2.50 Å, 3 La at 3.30 Å and 3 Ba at 3.55 Å"}, "lowest_mixture_of_other_formulas": [{"formula": "BaZnGe", "space_group": "P6_3/mmc", "share_of_atoms": 0.5, "formation_energy_eV_per_atom": -0.596, "structure_is_from": "the Materials Project"}, {"formula": "LaZnGe", "space_group": "P6_3/mmc", "share_of_atoms": 0.5, "formation_energy_eV_per_atom": -0.802, "structure_is_by_analogy": true}], "energy_above_that_mixture_meV_per_atom": 5}, "structure": {"cell": {"a": 4.331, "c": 9.343}, "sites": [["Ba", "1a", 0, 0, 0], ["La", "1b", 0, 0, 0.5], ["Zn", "2d", "1/3", "2/3", 0.2772], ["Ge", "2d", "1/3", "2/3", 0.7309]], "relaxed_in": "r²SCAN", "before_relaxation": {"source": "a calculated one from the Alexandria database", "space_group": "P-3m1", "cell": {"a": 4.376, "c": 9.291}, "sites": [["Ba", "1a", 0, 0, 0], ["La", "1b", 0, 0, 0.5], ["Zn", "2d", "1/3", "2/3", 0.2766], ["Ge", "2d", "1/3", "2/3", 0.7264]]}}, "notes_on_the_results": {"notes": ["The formation energy is relative to bcc Ba, double hcp La, hcp Zn and diamond Ge.", "No lower state came from starting with parallel or opposed spins."]}, "run_times": {"relaxation_and_ground_state": ["The learned potential PET-MAD, first guess at the structure, which DFT may not use (6 atoms): 15 s on 4 vCPUs (AMD EPYC).", "r²SCAN single point, 8 runs: from 6 s (6 atoms, 256 k-points, light settings) to 22 s (12 atoms, 128 k-points, spin-polarised, light settings) on 4 vCPUs (AMD EPYC), summing to 1.8 min.", "r²SCAN single point, 2 runs (12 atoms, 128 k-points, spin-polarised, light settings): 11 s each on 16 vCPUs (AMD EPYC).", "r²SCAN relaxation (6 atoms, 300 k-points, 4 steps): 11 s on 4 vCPUs (AMD EPYC).", "r²SCAN single point with band energies (6 atoms, 405 k-points, bands at 191 k-points): 17 s on 4 vCPUs (AMD EPYC).", "Together these used 16 vCPU-minutes."]}}